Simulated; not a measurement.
{"material": "amorphous SiO₂/largely crystalline HfO₂ with an oxide layer of 50% Hg and 50% La", "family": "dipole layers between amorphous silica and largely crystalline hafnia", "design": {"dopant": "La", "codopant": "Hg", "share": 50}, "added_cations_1e14_per_cm2": {"Hg": 3.63, "La": 3.63}, "method": "Learned potentials made this structure. NEP89 quenched the two films, and PET-MAD relaxed them, and then, with every mass set to 25 u, melted the middle of the stack at 5000 K, held it at 3200 K for 4.5 ps, cooled it to 1400 K in 9 ps and then to 100 K, and relaxed it. r²SCAN at 500 eV (PAW, Γ point, dipole correction) then relaxed it for up to 12 steps, towards 0.12 eV/Å. Atoms tagged 0 stayed where the potentials put them, and those tagged 2 moved as one body. The undoped stacks' and crystalline oxides' values were calculated beforehand in the DFT code, with the same PAW files. A threshold shift is the vacuum step of a blank, which is the same stack with a layer of HfO₂, less this stack's.", "check_against_measurements": "This method missed its check: for six elements, differences between mean shifts were 0.32 V off, where 0.25 was allowed and predicting no change gives 0.44. That supports a large change's direction, and not its size. The other quantities are unchecked. No measured shift was compared for Hg.", "limits": "There is no silicon channel, gate metal or fixed charge, and the layer was put at the interface by hand. The potentials have no explicit long-range electrostatics. PET-MAD's energies favour large dipoles more than r²SCAN's do, so it probably exaggerates differences between layers. The slab's free faces can set its gap. The melt's height is fixed by an assumed volume for each oxide, which the added thickness mostly repeats.", "note": "This is one small glass. Its step scatters from glass to glass by 0.6 to 1.2 V, depending on the layer, so only the mean of many is a prediction. A state's shares are as the DFT code divides it among the atoms, and another division would give other shares.", "zero_of_the_shifts": "The blank only adds HfO₂ to HfO₂, which should shift nothing, yet its vacuum step lies 0.26 ± 0.05 V from that of the stack with no layer, for an unknown cause. So the zero of these shifts is unsure by about that much, and those from the blank were mostly more negative than the measured ones.", "r2SCAN": {"vacuum_step_hafnia_less_silica_eV": -0.526, "slab_gap_eV": 2.156, "highest_filled_state_shares": {"O": 0.95, "Si": 0.0, "Hf": 0.05, "La": 0.0, "Hg": 0.0}, "lowest_empty_state_shares": {"O": 0.53, "Si": 0.02, "Hf": 0.02, "La": 0.01, "Hg": 0.41}, "threshold_shift_V": -0.75, "largest_force_left_eV_per_angstrom": 1.316, "dopants": {"Hg": {"effective_coordination_number": 2.39, "oxygen_bond_angstrom": 2.098, "share_of_its_oxygens_on_Si": 0.5, "share_of_its_oxygens_on_Hf": 0.38}, "La": {"effective_coordination_number": 5.84, "oxygen_bond_angstrom": 2.46, "share_of_its_oxygens_on_Si": 0.38, "share_of_its_oxygens_on_Hf": 0.52}}, "Si_O_Si_bridges": 44, "oxygens_on_one_Si": 8, "O_O_bonds": 0}, "structure_from_the_learned_potentials": {"cell_angstrom": [10.5, 10.5, 29.0], "elements": "O O O O O O Si O Si Si Si O O O O O Si Si Si O O O O O O Si Si Si O O O Si O O O O Si O O O O Si O O O O Si Si O O Si Si O O Si O O O O O Si Si Si Si O O O Si O O O Si O O Hf O O Hf Hf Hf O O O Hf O O O O Hf O O O Hf O O Hf O O O O Hf O Hf O O Hf O O O O O O Hf Hf Hf O Hf Hf O O O Hf Hf O Hf O O O Hf O Hf O O O O O O O O Hf Hf O O Hf La O O O O O Hg O O O La Hg La Hg La O Hg O", "tags": "010001100100101110101101100111011110100001101111011100001100000110101010222211121121122122122121222111221222211122111111122211121211212121222211111111111111111111", "positions_angstrom": [[2.609, 7.785, 8.146], [4.589, 7.482, 13.042], [5.663, 5.964, 8.363], [4.306, 8.141, 6.198], [8.296, 1.01, 6.034], [4.994, 2.583, 12.152], [8.361, 8.725, 12.901], [8.242, 5.737, 7.358], [5.286, 4.387, 8.297], [9.702, 4.223, 11.72], [10.488, 8.053, 6.312], [6.395, 3.799, 7.288], [2.137, 3.017, 12.316], [2.153, 3.563, 5.578], [3.288, 5.428, 11.988], [1.321, 9.919, 9.128], [2.027, 4.459, 11.662], [8.825, 5.439, 5.872], [1.277, 8.293, 8.982], [3.838, 4.085, 7.635], [4.904, 1.168, 10.029], [0.559, 5.081, 12.079], [0.274, 1.742, 5.868], [5.514, 3.672, 9.719], [5.869, 5.794, 11.452], [6.728, 1.001, 6.365], [0.624, 3.317, 6.112], [3.53, 8.678, 12.71], [7.699, 6.762, 9.679], [9.526, 0.494, 10.455], [6.477, 1.127, 7.993], [5.794, 0.174, 9.109], [9.471, 2.991, 12.733], [7.006, 10.04, 9.988], [7.282, 1.943, 10.887], [6.797, 8.0, 7.382], [0.765, 3.491, 9.291], [1.538, 8.068, 5.794], [9.853, 0.628, 8.062], [2.889, 5.972, 6.123], [6.051, 10.086, 5.941], [0.845, 8.643, 11.993], [1.145, 1.904, 9.574], [4.785, 4.361, 5.218], [5.17, 5.226, 13.981], [1.957, 4.337, 9.987], [5.719, 2.448, 10.764], [0.228, 0.58, 9.389], [9.567, 6.902, 5.574], [9.894, 3.78, 10.119], [7.991, 0.471, 10.912], [7.375, 6.361, 11.222], [9.976, 4.324, 5.542], [4.895, 9.647, 8.262], [7.15, 6.618, 8.175], [6.222, 2.207, 5.381], [2.004, 8.029, 12.986], [0.986, 7.864, 10.514], [7.487, 4.775, 5.109], [0.604, 3.731, 7.666], [3.409, 4.463, 6.101], [5.507, 8.925, 6.944], [6.265, 3.812, 5.667], [4.703, 5.919, 12.586], [1.006, 10.248, 12.042], [0.049, 7.833, 7.964], [9.885, 8.273, 12.609], [2.859, 7.511, 6.562], [8.422, 5.246, 11.746], [9.984, 9.557, 5.963], [8.109, 10.299, 12.396], [9.77, 0.587, 6.455], [8.933, 3.689, 21.877], [1.94, 8.94, 21.884], [7.183, 10.354, 22.362], [3.683, 1.294, 23.891], [7.202, 4.847, 20.192], [3.87, 0.71, 18.386], [0.037, 0.902, 18.107], [5.435, 2.441, 23.465], [5.446, 9.963, 18.377], [7.376, 10.4, 16.556], [3.689, 8.985, 23.842], [8.535, 8.744, 16.387], [7.281, 7.541, 20.011], [1.936, 6.218, 22.074], [7.186, 6.544, 23.887], [0.153, 4.857, 20.282], [7.185, 5.104, 22.361], [1.936, 3.69, 21.88], [7.93, 8.771, 14.426], [5.438, 3.687, 21.878], [3.684, 10.353, 22.366], [0.391, 2.403, 19.458], [8.935, 8.938, 21.881], [7.233, 6.152, 18.455], [0.187, 6.544, 23.889], [5.434, 0.966, 22.077], [7.186, 1.295, 23.887], [5.611, 7.342, 18.209], [0.151, 6.184, 18.658], [5.546, 1.972, 18.124], [8.934, 2.441, 23.462], [3.686, 3.736, 23.836], [0.171, 10.115, 20.228], [1.937, 7.689, 23.466], [1.936, 0.968, 22.076], [0.185, 1.296, 23.889], [3.687, 6.542, 23.887], [3.69, 0.517, 16.371], [3.676, 9.282, 11.251], [3.728, 4.795, 20.22], [0.185, 10.355, 22.365], [3.686, 5.104, 22.361], [8.998, 8.722, 19.833], [0.261, 1.322, 16.224], [5.466, 3.502, 19.605], [1.952, 3.695, 19.779], [7.161, 2.347, 19.994], [10.308, 9.112, 15.711], [8.987, 4.891, 18.275], [5.436, 7.69, 23.463], [1.935, 2.441, 23.465], [0.184, 8.986, 23.84], [5.411, 8.574, 19.786], [3.635, 10.158, 20.224], [7.286, 10.102, 20.201], [8.935, 0.965, 22.074], [1.874, 8.824, 19.701], [5.434, 8.938, 21.878], [7.177, 0.776, 18.477], [0.196, 7.539, 20.159], [5.436, 6.216, 22.072], [9.079, 9.954, 18.21], [7.183, 8.987, 23.837], [7.118, 1.766, 14.513], [7.185, 3.738, 23.839], [9.053, 7.441, 18.119], [0.182, 3.737, 23.836], [0.185, 5.105, 22.362], [8.936, 7.69, 23.466], [8.936, 6.217, 22.075], [3.444, 2.425, 19.362], [8.898, 3.431, 19.678], [2.997, 0.991, 11.774], [5.711, 4.748, 18.084], [1.912, 10.327, 18.191], [3.596, 7.553, 15.91], [7.428, 7.727, 12.064], [7.474, 6.867, 16.342], [5.474, 0.79, 15.394], [3.574, 7.672, 19.773], [1.545, 7.588, 18.005], [3.59, 9.928, 13.767], [3.624, 6.222, 17.854], [6.231, 3.526, 14.091], [2.111, 9.295, 15.691], [8.895, 4.625, 15.387], [9.404, 1.364, 14.334], [8.78, 2.038, 18.139], [5.621, 7.31, 15.501], [1.666, 4.852, 18.171]]}, "structure_after_r2SCAN": {"cell_angstrom": [10.5, 10.5, 29.0], "elements": "O O O O O O Si O Si Si Si O O O O O Si Si Si O O O O O O Si Si Si O O O Si O O O O Si O O O O Si O O O O Si Si O O Si Si O O Si O O O O O Si Si Si Si O O O Si O O O Si O O Hf O O Hf Hf Hf O O O Hf O O O O Hf O O O Hf O O Hf O O O O Hf O Hf O O Hf O O O O O O Hf Hf Hf O Hf Hf O O O Hf Hf O Hf O O O Hf O Hf O O O O O O O O Hf Hf O O Hf La O O O O O Hg O O O La Hg La Hg La O Hg O", "tags": "010001100100101110101101100111011110100001101111011100001100000110101010222211121121122122122121222111221222211122111111122211121211212121222211111111111111111111", "positions_angstrom": [[2.609, 7.785, 8.146], [4.725, 7.506, 12.638], [5.663, 5.964, 8.363], [4.306, 8.141, 6.198], [8.296, 1.01, 6.034], [5.091, 2.6, 12.156], [8.448, 8.742, 12.746], [8.242, 5.737, 7.358], [5.286, 4.387, 8.297], [9.93, 4.46, 11.838], [10.488, 8.053, 6.312], [6.395, 3.799, 7.288], [2.101, 3.023, 12.135], [2.153, 3.563, 5.578], [3.512, 5.321, 11.847], [1.34, 9.948, 9.089], [2.172, 4.495, 11.53], [8.825, 5.439, 5.872], [1.289, 8.321, 8.955], [3.838, 4.085, 7.635], [4.991, 1.143, 10.064], [0.826, 5.322, 11.978], [0.274, 1.742, 5.868], [5.52, 3.649, 9.705], [6.087, 5.685, 11.35], [6.728, 1.001, 6.365], [0.624, 3.317, 6.112], [3.618, 8.656, 12.409], [7.792, 6.834, 9.621], [9.627, 0.593, 10.492], [6.477, 1.127, 7.993], [5.835, 0.147, 9.1], [9.694, 3.58, 13.233], [7.1, 10.072, 9.963], [7.364, 1.981, 10.894], [6.797, 8.0, 7.382], [0.808, 3.503, 9.286], [1.538, 8.068, 5.794], [9.853, 0.628, 8.062], [2.889, 5.972, 6.123], [6.051, 10.086, 5.941], [0.93, 8.674, 11.982], [1.226, 1.918, 9.5], [4.785, 4.361, 5.218], [5.364, 5.333, 13.854], [2.037, 4.384, 9.866], [5.79, 2.449, 10.747], [0.27, 0.616, 9.345], [9.567, 6.902, 5.574], [10.036, 3.713, 10.331], [8.071, 0.51, 10.892], [7.498, 6.437, 11.148], [9.976, 4.324, 5.542], [4.895, 9.647, 8.262], [7.15, 6.618, 8.175], [6.222, 2.207, 5.381], [2.132, 8.023, 12.893], [1.036, 7.928, 10.496], [7.487, 4.775, 5.109], [0.604, 3.731, 7.666], [3.409, 4.463, 6.101], [5.507, 8.925, 6.944], [6.265, 3.812, 5.667], [4.878, 5.917, 12.415], [1.024, 10.286, 12.23], [0.049, 7.833, 7.964], [9.927, 8.217, 12.437], [2.859, 7.511, 6.562], [8.664, 5.491, 11.722], [9.984, 9.557, 5.963], [8.183, 10.327, 12.379], [9.77, 0.587, 6.455], [9.777, 3.674, 21.423], [2.784, 8.925, 21.43], [8.028, 10.339, 21.909], [4.528, 1.279, 23.437], [8.067, 4.8, 19.734], [4.708, 0.675, 17.961], [0.862, 0.808, 17.881], [6.279, 2.426, 23.011], [6.352, 9.974, 17.87], [8.377, 10.619, 15.994], [4.533, 8.97, 23.388], [9.186, 8.712, 16.082], [8.089, 7.493, 19.601], [2.781, 6.203, 21.621], [8.03, 6.53, 23.433], [0.958, 4.855, 19.799], [8.029, 5.089, 21.907], [2.78, 3.675, 21.426], [8.149, 8.605, 14.319], [6.283, 3.672, 21.424], [4.529, 10.338, 21.912], [1.219, 2.388, 19.09], [9.779, 8.923, 21.427], [8.044, 6.085, 18.025], [1.031, 6.53, 23.435], [6.278, 0.952, 21.623], [8.03, 1.28, 23.433], [6.567, 7.406, 17.639], [0.964, 6.157, 18.18], [6.359, 1.976, 17.677], [9.779, 2.427, 23.008], [4.531, 3.721, 23.382], [0.986, 10.101, 19.742], [2.782, 7.674, 23.013], [2.78, 0.953, 21.622], [1.029, 1.281, 23.435], [4.532, 6.528, 23.433], [4.408, 0.457, 15.978], [3.536, 9.283, 10.956], [4.564, 4.774, 19.75], [1.03, 10.34, 21.911], [4.53, 5.089, 21.907], [9.791, 8.66, 19.42], [1.195, 1.053, 15.92], [6.268, 3.475, 19.178], [2.794, 3.7, 19.341], [8.016, 2.322, 19.512], [10.759, 9.06, 15.187], [9.809, 4.828, 17.702], [6.28, 7.675, 23.009], [2.78, 2.426, 23.011], [1.029, 8.971, 23.386], [6.283, 8.578, 19.301], [4.521, 10.111, 19.757], [8.108, 10.079, 19.751], [9.78, 0.95, 21.62], [2.725, 8.755, 19.277], [6.278, 8.924, 21.424], [8.012, 0.814, 18.05], [1.02, 7.514, 19.7], [6.28, 6.201, 21.618], [9.831, 9.908, 17.806], [8.027, 8.972, 23.383], [7.622, 2.047, 14.23], [8.03, 3.723, 23.385], [9.826, 7.4, 17.68], [1.027, 3.722, 23.382], [1.03, 5.09, 21.908], [9.78, 7.675, 23.012], [9.781, 6.202, 21.621], [4.245, 2.405, 18.893], [9.746, 3.428, 19.227], [3.079, 1.011, 11.713], [6.507, 4.733, 17.657], [2.744, 10.282, 17.83], [4.278, 7.625, 15.58], [7.4, 7.829, 11.952], [8.253, 6.506, 15.848], [6.12, 0.874, 15.029], [4.445, 7.652, 19.236], [2.31, 7.588, 17.532], [3.845, 9.912, 13.438], [4.471, 6.191, 17.372], [6.43, 3.638, 13.845], [2.683, 9.298, 15.447], [9.03, 5.058, 14.664], [9.935, 1.243, 14.423], [9.668, 2.041, 17.658], [6.244, 7.643, 14.998], [2.493, 4.844, 17.709]]}, "run_times": ["melt and quench of 2 cells with the learned potential PET-MAD, 64 runs (162 atoms): 2,483 to 5,645 s each on 4 vCPUs (AMD EPYC, Intel Xeon).", "r²SCAN relaxation, 117 runs (162 atoms): 129 to 1,489 s each on 16 vCPUs (AMD EPYC, Intel Xeon).", "HSE06 single point, 3 runs (162 atoms): 426 to 849 s each on 16 vCPUs (AMD EPYC, Intel Xeon)."]}